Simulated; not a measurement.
{"formula": "Y2Pt4Ga3Ge", "space_group": "P-4m2", "property": "relaxed structure and formation energy", "method": {"name": "r²SCAN", "program": "our DFT code", "known_error": "On alloys and other crystals with few anions or none in our tests, it missed measured formation enthalpies by 0.05 eV per atom and volumes by 1.5% on average. Its competing phases and elements may have used any of our builds. Put on one zero, their energies agreed within 0.13 meV per atom in nine of ten, but about one magnetic run in fifty ended in another state."}, "notes": ["A learned potential took the relaxation's first steps, and DFT finished it. No distortion of lower symmetry was looked for, except any that an order of spins or orbitals brings, so the crystal may be unstable against one.", "The values with spin–orbit coupling rest on a further run, with no atom moved. All the others leave it out. In our tests on six compounds, our DFT code and VASP differed by 0.01 eV per atom on average in the coupling's effect on the formation energy.", "The hull is built from a list of measured and predicted phases of these elements, in the same method. Most of those were relaxed by a learned potential and then loosely by DFT, which in a few left the potential's cell as it was.", "In our tests the cohesive energies of 22 transition metals missed by 0.4 eV per atom on average, and a compound carries its elements' errors in proportion.", "The states at the Fermi level are averaged over about 0.1 eV.", "A label such as Pt1 counts that element's sites, in the structure's order.", "The formation energy is relative to hcp Y (ferromagnetic in r²SCAN, unlike the real metal; the moments lower that metal by about 40 meV per Y atom), fcc Pt, α-Ga and diamond Ge.", "Our list of phases has no other structure of this formula, so none was compared."], "structure": {"cell": {"a": 4.142, "c": 10.634}, "sites": [["Y", "2g", 0, 0.5, 0.2554], ["Pt", "1a", 0, 0, 0], ["Pt", "1b", 0.5, 0.5, 0], ["Pt", "2g", 0, 0.5, 0.6355], ["Ga", "1c", 0.5, 0.5, 0.5], ["Ga", "2g", 0, 0.5, 0.8647], ["Ge", "1d", 0, 0, 0.5]], "relaxed_in": "r²SCAN", "before_relaxation": {"source": "a calculated one from the Alexandria database", "space_group": "P-4m2", "cell": {"a": 4.163, "c": 10.771}, "sites": [["Y", "2g", 0, 0.5, 0.2547], ["Pt", "1a", 0, 0, 0], ["Pt", "1b", 0.5, 0.5, 0], ["Pt", "2g", 0, 0.5, 0.6361], ["Ga", "1c", 0.5, 0.5, 0.5], ["Ga", "2g", 0, 0.5, 0.8642], ["Ge", "1d", 0, 0, 0.5]]}}, "values": {"formation_energy_eV_per_atom": -1.021, "energy_above_hull_meV_per_atom": 18, "cohesive_energy_eV_per_atom": 5.36, "band_gap_eV": 0.0, "states_at_fermi_level_per_eV_per_atom": 0.29, "unenhanced_sommerfeld_coefficient_mJ_per_K2_per_mol_of_atoms": 0.68, "density_g_per_cm3": 11.29, "volume_Å3_per_atom": 18.24, "magnetic_order": "none", "formation_energy_with_spin_orbit_eV_per_atom": -1.004, "band_gap_with_spin_orbit_eV": 0.0, "states_at_fermi_level_with_spin_orbit_per_eV_per_atom": 0.3, "dimensions_of_bonding": 3, "is_polar": false, "nearest_neighbours_Å": {"Pt–Ga": 2.44, "Pt–Ge": 2.52, "Y–Pt": 3.15}, "neighbours": {"Y": "8 Pt (4 at 3.15 and 4 at 3.42 Å), 6 Ga (4 at 3.19 and 2 at 3.32 Å) and 2 Ge at 3.32 Å", "Pt1 and Pt2": "4 Ga at 2.52 Å, 4 Pt at 2.93 Å and 4 Y at 3.42 Å [distorted cuboctahedron]", "Pt3": "3 Ga (1 at 2.44 and 2 at 2.52 Å), 2 Ge at 2.52 Å and 4 Y at 3.15 Å", "Ga1": "4 Pt at 2.52 Å, 4 Ge at 2.93 Å and 4 Y at 3.32 Å [distorted cuboctahedron]", "Ga2": "5 Pt (1 at 2.44 and 4 at 2.52 Å) and 4 Y at 3.19 Å", "Ge": "4 Pt at 2.52 Å, 4 Ga at 2.93 Å and 4 Y at 3.32 Å [distorted cuboctahedron]"}, "lowest_mixture_of_other_formulas": [{"formula": "Y4Pt7Ga6", "space_group": "Im-3m", "share_of_atoms": 0.425, "formation_energy_eV_per_atom": -1.127, "structure_is_from": "our own calculations"}, {"formula": "YPtGe", "space_group": "Pmmn", "share_of_atoms": 0.3, "formation_energy_eV_per_atom": -1.237, "structure_is_by_analogy": true}, {"formula": "PtGa", "space_group": "P6_3/mmc", "share_of_atoms": 0.2, "formation_energy_eV_per_atom": -0.708, "structure_is_from": "Alexandria"}, {"formula": "PtGa2", "space_group": "Fm-3m", "share_of_atoms": 0.075, "formation_energy_eV_per_atom": -0.63, "structure_is_from": "the Materials Project"}], "energy_above_that_mixture_meV_per_atom": 18}, "notes_on_the_results": {"notes": ["No lower state came from starting with parallel or opposed spins. The first, coarse run had moments, which died in the relaxation."]}, "run_times": {"relaxation_and_ground_state": ["The learned potential PET-MAD, first guess at the structure, which DFT may not use (10 atoms): 22 s on 4 vCPUs (Intel Xeon).", "Our DFT code, r²SCAN single point, 8 runs (10 atoms): from 12 s (196 k-points, light settings) to 31 s (196 k-points, spin-polarised, light settings) on 4 vCPUs, summing to 2.7 min.", "Our DFT code, r²SCAN single point, 4 runs (20 atoms, spin-polarised, light settings): from 17 s (98 k-points) to 28 s (108 k-points) on 16 vCPUs (AMD EPYC), summing to 88 s.", "Our DFT code, r²SCAN relaxation, 2 runs (10 atoms, 196 k-points, spin-polarised, 7 steps): 18 to 29 s each on 16 vCPUs (AMD EPYC).", "Our DFT code, r²SCAN single point with band energies (10 atoms, 256 k-points, bands at 126 k-points): 12 s on 16 vCPUs (AMD EPYC).", "Our DFT code, r²SCAN single point with density of states (10 atoms, 147 k-points, 1,176-point k-mesh for the density of states): 26 s on 4 vCPUs (AMD EPYC).", "Our DFT code, r²SCAN+SOC single point with density of states (10 atoms, 147 k-points, 1,176-point k-mesh for the density of states): 36 s on 16 vCPUs (AMD EPYC).", "Together these used 63 vCPU-minutes."]}}